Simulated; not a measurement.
{"formula": "DyCr4Al8", "space_group": "I4/mmm", "property": "orbital make-up of the electronic states", "method": {"name": "r²SCAN, with Löwdin's projections of the states", "program": "our DFT code", "known_error": "In our tests on 61 crystals, our DFT code and VASP agreed within 0.05 eV on a centre and 1 point on a share nine times in ten, but another choice of orbitals often changes a share by 10 to 60% of itself, and typically moves a centre by 0.1 eV, or by 0.3 for an early metal's d and 0.7 for a metal's p."}, "notes": ["Our DFT code projects the states on free atoms' orbitals, made orthogonal by Löwdin's method, and our own script averages over energy, so counts and shares are approximate.", "A shell's centre is the mean energy of the middle 80% of its filled states, over all its element's atoms, and its marks are the means around their 10% and 90% points. Its count includes its share of the bonds, so a formally empty shell has one too.", "Energies are from the Fermi level, and states are counted down to −17 eV. A shell may have gaps between its marks, so its centre is a mean and needn't be a level. Weight in a distant band can pull a mark far out, and the centre too.", "Densities of states are of both spins, and are converged to about 5%, except beside narrow peaks and in dips. Those at the Fermi level are averaged over about 0.1 eV, so beside a steep edge they take in its tail.", "The rest of the states lies in shells that aren't named, such as most elements' outer s, or in no orbital, as between the atoms. Most metals' empty p shells aren't projected on, so their neighbours' counts and shares take in part of that weight.", "The d shell of Dy is wide enough to take in part of the neighbours' states, so its weight in the filled states and at the Fermi level can be too high.", "The remaining notes are on the crystal's structure and ground state.", "Dy is calculated as trivalent, with its 4f electrons held in the core, so their moment and levels are left out. Its PAW file is pslibrary's, regenerated with an added f projector that was set by agreement with VASP.", "r²SCAN can give a metal moments that are too large, or that the real one lacks, and can choose the wrong order."], "values": {"filled_shells": {"Dy 5d": {"electrons_per_atom": 2.3, "centre_eV": -2.47, "lower_mark_eV": -6.0, "upper_mark_eV": -0.6}, "Cr 3d": {"electrons_per_atom": 5.1, "centre_eV": -2.46, "lower_mark_eV": -4.3, "upper_mark_eV": -1.1}, "Al 3p": {"electrons_per_atom": 2.2, "centre_eV": -3.65, "lower_mark_eV": -7.6, "upper_mark_eV": -1.0}}, "states_at_the_fermi_level_per_eV_per_atom": 0.28, "mean_states_per_eV_per_atom_in_ranges_from_the_fermi_level": {"−1.5 to 0 eV": 0.4, "−0.3 to 0 eV": 0.24, "0 to 0.3 eV": 0.28, "0 to 1.5 eV": 0.66}, "shares_at_the_fermi_level_percent": {"Cr 3d": 45, "Al 3p": 31, "Dy 5d": 11, "the rest": 13}, "states_at_the_fermi_level_per_eV_per_atom_of_its_element": {"Dy 5d": 0.42, "Cr 3d": 0.41, "Al 3p": 0.14}}, "structure": {"cell": {"a": 9.006, "c": 5.187}, "sites": [["Dy", "2a", 0, 0, 0], ["Cr", "8f", 0.25, 0.25, 0.25], ["Al", "8i", 0.3485, 0, 0], ["Al", "8j", 0.2747, 0.5, 0]], "relaxed_in": "r²SCAN", "starting_structure": "a calculated one from the Materials Project"}, "ground_state": {"method": "r²SCAN", "program": "our DFT code", "energy_above_hull_meV_per_atom": 0, "magnetic_order_without_4f_moments": "antiferromagnetic"}, "notes_on_the_results": {"notes": ["Within 1.5 eV of the Fermi level the density of states, per eV and atom and averaged over about 0.1 eV, is highest (1.03) at the upper end of that range. Within 1.5 eV of the Fermi level it is lowest (0.22) at −0.20 eV."]}, "run_times": {"this_property": ["Our DFT code, r²SCAN single point with density of states (26 atoms, 112 k-points, 832-point k-mesh for the density of states, spin-polarised): 1.7 min on 16 vCPUs (AMD EPYC)."]}}